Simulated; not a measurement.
{"formula": "NaAg3F6", "space_group": "Amm2", "property": "magnetic ground state among collinear orders", "method": {"name": "r²SCAN", "program": "dft", "known_error": "On insulators without a U in our tests, it told rightly whether a magnet has a net moment or is an antiferromagnet in 124 of 135, missed measured ordered moments by 0.4 μB on average, and gave an order to 9 of 22 that really have none. Its competing phases and elements may have used any of our builds. Put on one zero, their energies agreed within 0.13 meV per atom in nine of ten, but about one magnetic run in fifty ended in another state."}, "notes": ["The moments are spins alone, and a site's is that within a sphere whose radius is about 0.4 of its atom's shortest bond.", "A label such as Ag1 counts that element's sites, in the structure's order."], "caution": "Some of these results are doubtful; see the notes after them.", "values": {"magnetic_order": "antiferromagnetic", "kind_of_order_is_decided_in_this_method": true, "net_moment_μB_per_formula_unit": 0.0, "site_moments_μB": {"Ag1": [0.45, -0.45], "Ag2": [0.28, -0.28], "F1": [0.14, -0.14], "F2": [0.08, -0.08], "F3": [0.07, -0.07], "F4": [0.11, -0.11]}, "list_of_orders": [{"order": "spins opposed in none of the other Ag–Ag pairs at 3.71 Å, none of the Ag–Ag pairs at 3.75 Å, all at 3.84 Å and none at 5.59 Å", "energy_meV_per_magnetic_atom": 0}, {"order": "the ground state's order (spins opposed in none of the other Ag–Ag pairs at 3.71 Å, none of the Ag–Ag pairs at 3.75 Å, half at 3.84 Å and all at 5.59 Å)", "energy_meV_per_magnetic_atom": 6.3}, {"order": "spins opposed in all of the other Ag–Ag pairs at 3.71 Å, none of the Ag–Ag pairs at 3.75 Å, half at 3.84 Å and all at 5.59 Å", "energy_meV_per_magnetic_atom": 9.0}]}, "structure": {"cell": {"a": 3.703, "b": 7.462, "c": 11.198}, "sites": [["Na", "2a", 0, 0, 0], ["Ag", "2a", 0, 0, 0.491], ["Ag", "4e", 0.5, 0.2403, 0.7435], ["F", "2b", 0.5, 0, 0.1563], ["F", "2b", 0.5, 0, 0.8579], ["F", "4d", 0, 0.2, 0.3661], ["F", "4d", 0, 0.2049, 0.6143]], "relaxed_in": "r²SCAN", "starting_structure": "a calculated one from the Alexandria database"}, "ground_state": {"method": "r²SCAN", "program": "dft", "energy_above_hull_meV_per_atom": 44}, "notes_on_the_results": {"notes": ["By their coarse meshes of k-points, the list's energies can be several meV off.", "The crystal's relaxation began in space group Cmmm with 10 atoms in the primitive cell, and didn't keep that symmetry.", "Spins are parallel out to 3.83 Å, and opposed in all of the Ag1–Ag2 pairs at 3.86 Å and in none of the Ag2–Ag2 pairs at 3.88 Å. The spins form (001) layers 2.8 Å apart, two up and two down.", "This is the lowest state found from ten collinear starts. The list's distances and energies, per Ag, are from rougher runs with fewer k-points, on the structure relaxed from parallel spins. With the two compared states relaxed and with the full k-points, this state lies 1.7 meV per Ag below the state that parallel spins led to. The order that is lowest in the list ends 1.7 meV per Ag above this one. Some spins of a parallel start turned over by themselves, so there is no relaxed parallel state to compare with. The list leaves out further states, from +9.1 up.", "Without a U, the gap in r²SCAN of a compound with moments on an open d shell can be several times too narrow."]}}